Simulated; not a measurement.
{"formula": "Li2MnCl5", "space_group": "Cm", "property": "refractive index and optical absorption", "method": {"name": "r²SCAN+U by independent particles, moved to HSE06's gap, without excitons, local fields, phonons or spin–orbit coupling", "program": "dft", "known_error": "We have no test on magnets, and in our tests on 54 other crystals with direct gaps over 1.2 eV, it missed the refractive index measured below the gap by 3% on average."}, "notes": ["In a magnet one shift for all transitions is crude, and those within an ion's own shell, which colour many such crystals, are missing.", "The onsets share the error of HSE06's gap. In our tests on 44 magnetic insulators of 3d metals, HSE06 missed the measured gap, mostly an edge of absorption, by 0.7 eV on average, and was usually too wide.", "The remaining notes are on the crystal's structure and ground state.", "In our tests on five chlorides and bromides, the gap in r²SCAN with a U was up to 1.5 eV too narrow.", "r²SCAN+U can choose the wrong magnetic order, or give one to a crystal that really has none."], "values": {"refractive_index_at_long_wavelengths": 1.79, "electronic_permittivity": 3.21, "refractive_index_at_589_nm": 1.88, "refractive_index_at_589_nm_by_polarisation": {"at 9° from c": 1.68, "nearly perpendicular to the bc plane": 1.97, "along b": 1.97}, "birefringence_at_long_wavelengths": 0.21, "birefringence_at_589_nm": 0.29, "abbe_number": null, "onset_of_direct_absorption_at_1_per_μm_eV": 2.68, "onset_above_band_gap_eV": 0.26, "onset_of_direct_absorption_at_10_per_μm_eV": 3.13, "direct_absorption_at_589_nm_per_μm": 0, "efficiency_of_an_ideal_solar_cell_0.5_μm_thick_by_direct_absorption_percent": 8.2}, "structure": {"cell": {"a": 9.877, "b": 8.153, "c": 5.766, "beta": 126.32}, "sites": [["Li", "4b", 0, 0.211, 0], ["Mn", "2a", 0.2028, 0, 0.811], ["Cl", "2a", 0.1703, 0, 0.3502], ["Cl", "2a", 0.4914, 0, 0.1092], ["Cl", "2a", 0.9226, 0, 0.6204], ["Cl", "4b", 0.2083, 0.2776, 0.8702]], "relaxed_in": "r²SCAN+U (U = 1.7 eV on Mn)", "starting_structure": "a calculated one from the Alexandria database"}, "ground_state": {"method": "r²SCAN+U", "program": "dft", "energy_above_hull_meV_per_atom": 37, "magnetic_order": "antiferromagnetic"}, "notes_on_the_results": {"notes": ["Every transition is moved up by 1.08 eV, which makes the least direct gap 2.53 eV, as in HSE06. The band gap in HSE06 is 2.42 eV, and without phonons nothing is absorbed between the two.", "The transition across r²SCAN+U's least direct gap is forbidden or nearly so: its Kane energy 2|p|²/m is under 0.01 eV. No transition at that point up to 3.0 eV higher has a mean Kane energy of 1 eV.", "Some polarisation reaches 1 per μm at 2.64 eV, and at 2.97 eV all of them do, a spread of 0.33 eV. The first polarisation lies at 48° from a and the last at 13° from c, 88° apart. In between, the strongest absorption falls back to 1.7 per μm, at 2.94 eV.", "Up to 10 eV, the mean ε₂, smoothed by 0.1 eV, has 5 peaks, of which the lowest in energy and the most prominent are 2.1 at 3.3 eV, 2.0 at 5.5 eV, 2.3 at 6.3 eV and 1.0 at 7.8 eV.", "The mean index rises by 0.1154 from 656 to 486 nm, for an Abbe number of 7.6, which doesn't count, since the crystal absorbs at or near those wavelengths.", "Sunlight (AM1.5G) offers 7.2 mA/cm² above the band gap of 2.42 eV, of which a film 500 nm thick on a mirror, with no reflection at its front, absorbs 4.2 by direct transitions. With only the radiative loss of a perfect absorber with that gap, a film's efficiency would be 8.2%."]}, "run_times": {"this_property": ["HSE06 single point with band energies (16 atoms, 30 k-points, bands at 5 k-points, spin-polarised): 30 s on 16 vCPUs (AMD EPYC).", "r²SCAN+U single point with independent-particle optics (16 atoms, 128 k-points, 136 bands, k·p interpolation between the k-points, spin-polarised): 2.0 min on 16 vCPUs (Intel Xeon).", "r²SCAN+U single point with independent-particle optics (16 atoms, 128 k-points, 1 k-point for the optics, 34 empty bands, spin-polarised): 50 s on 16 vCPUs (Intel Xeon).", "Together these used 54 vCPU-minutes."]}}